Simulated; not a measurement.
{"material": "amorphous SiO₂/largely crystalline HfO₂ with an oxide layer of 75% Rb and 25% Mg", "family": "dipole layers between amorphous silica and largely crystalline hafnia", "design": {"dopant": "Rb", "codopant": "Mg", "share": 25}, "added_cations_1e14_per_cm2": {"Mg": 1.81, "Rb": 5.44}, "method": "Learned potentials made this structure. NEP89 quenched the two films, and PET-MAD relaxed them, and then, with every mass set to 25 u, melted the middle of the stack at 5000 K, held it at 3200 K for 4.5 ps, cooled it to 1400 K in 9 ps and then to 100 K, and relaxed it. r²SCAN at 500 eV (PAW, Γ point, dipole correction) then relaxed it for up to 12 steps, towards 0.12 eV/Å. Atoms tagged 0 stayed where the potentials put them, and those tagged 2 moved as one body. The undoped stacks' and crystalline oxides' values were calculated beforehand in the DFT code, with the same PAW files. A threshold shift is the vacuum step of a blank, which is the same stack with a layer of HfO₂, less this stack's.", "check_against_measurements": "This method missed its check: for six elements, differences between mean shifts were 0.32 V off, where 0.25 was allowed and predicting no change gives 0.44. That supports a large change's direction, and not its size. The other quantities are unchecked. No measured shift was compared for Rb.", "limits": "There is no silicon channel, gate metal or fixed charge, and the layer was put at the interface by hand. The potentials have no explicit long-range electrostatics. PET-MAD's energies favour large dipoles more than r²SCAN's do, so it probably exaggerates differences between layers. The slab's free faces can set its gap. The melt's height is fixed by an assumed volume for each oxide, which the added thickness mostly repeats.", "note": "This is one small glass. Its step scatters from glass to glass by 0.6 to 1.2 V, depending on the layer, so only the mean of many is a prediction. A state's shares are as the DFT code divides it among the atoms, and another division would give other shares.", "zero_of_the_shifts": "The blank only adds HfO₂ to HfO₂, which should shift nothing, yet its vacuum step lies 0.26 ± 0.05 V from that of the stack with no layer, for an unknown cause. So the zero of these shifts is unsure by about that much, and those from the blank were mostly more negative than the measured ones.", "threshold_shift_of_all_cells_V": {"mean": -1.719, "standard_error": 0.12, "cells": 122, "mean_from_the_stack_with_no_layer": -1.463}, "r2SCAN": {"vacuum_step_hafnia_less_silica_eV": -0.284, "slab_gap_eV": 3.221, "highest_filled_state_shares": {"O": 0.95, "Si": 0.0, "Hf": 0.04, "Rb": 0.01, "Mg": 0.0}, "lowest_empty_state_shares": {"O": 0.36, "Si": 0.0, "Hf": 0.55, "Rb": 0.08, "Mg": 0.01}, "threshold_shift_V": -0.993, "largest_force_left_eV_per_angstrom": 0.061, "dopants": {"Mg": {"effective_coordination_number": 4.23, "oxygen_bond_angstrom": 2.02, "share_of_its_oxygens_on_Si": 0.75, "share_of_its_oxygens_on_Hf": 0.38}, "Rb": {"effective_coordination_number": 5.32, "oxygen_bond_angstrom": 2.888, "share_of_its_oxygens_on_Si": 0.58, "share_of_its_oxygens_on_Hf": 0.46}}, "Si_O_Si_bridges": 44, "oxygens_on_one_Si": 8, "O_O_bonds": 0}, "structure_from_the_learned_potentials": {"cell_angstrom": [10.5, 10.5, 29.0], "elements": "O O O O O O Si O Si Si Si O O O O O Si Si Si O O O O O O Si Si Si O O O Si O O O O Si O O O O Si O O O O Si Si O O Si Si O O Si O O O O O Si Si Si Si O O O Si O O O Si O O Hf O O Hf Hf Hf O O O Hf O O O O Hf O O O Hf O O Hf O O O O Hf O Hf O O Hf O O O O O O Hf Hf Hf O Hf Hf O O O Hf Hf O Hf O O O Hf O Hf O O O O O O O O Hf Hf O O Hf Rb O Mg Rb O Rb Mg Rb O Rb O Rb O", "tags": "0100011001001011101011011001110111101000011011110111000011000001101010102222111211211221221221212221112212222111221111111222111212112121212222111111111111111", "positions_angstrom": [[2.609, 7.785, 8.154], [6.55, 7.42, 11.654], [5.663, 5.964, 8.371], [4.306, 8.141, 6.206], [8.296, 1.01, 6.042], [9.133, 8.003, 11.868], [8.906, 2.374, 10.9], [8.242, 5.737, 7.366], [5.286, 4.387, 8.305], [9.432, 4.762, 12.616], [10.488, 8.053, 6.32], [6.395, 3.799, 7.296], [4.178, 3.967, 14.307], [2.153, 3.563, 5.586], [5.413, 3.826, 9.798], [1.033, 9.73, 9.508], [1.889, 4.676, 11.619], [8.825, 5.439, 5.88], [1.273, 8.184, 8.985], [3.838, 4.085, 7.643], [4.979, 1.277, 10.038], [3.083, 5.765, 11.578], [0.274, 1.742, 5.876], [7.299, 2.287, 10.874], [5.199, 9.521, 12.701], [6.728, 1.001, 6.373], [0.624, 3.317, 6.12], [5.611, 8.752, 11.412], [7.942, 7.011, 9.536], [9.645, 0.918, 10.677], [6.477, 1.127, 8.001], [5.772, 0.173, 9.152], [0.516, 5.331, 12.357], [6.419, 9.662, 10.254], [2.405, 3.365, 12.375], [6.797, 8.0, 7.39], [0.578, 3.334, 9.217], [1.538, 8.068, 5.802], [9.853, 0.628, 8.07], [2.889, 5.972, 6.131], [6.051, 10.086, 5.949], [2.915, 7.379, 11.363], [1.221, 1.838, 9.448], [4.785, 4.361, 5.226], [3.366, 1.424, 13.831], [1.428, 4.363, 10.102], [3.746, 2.834, 13.266], [0.163, 0.593, 9.441], [9.567, 6.902, 5.582], [9.517, 3.286, 9.684], [8.88, 8.892, 13.467], [8.028, 7.023, 11.149], [9.976, 4.324, 5.55], [4.895, 9.647, 8.27], [7.15, 6.618, 8.183], [6.222, 2.207, 5.389], [2.361, 8.045, 12.695], [1.513, 7.417, 10.397], [7.487, 4.775, 5.117], [0.604, 3.731, 7.674], [3.409, 4.463, 6.109], [5.507, 8.925, 6.952], [6.265, 3.812, 5.675], [5.692, 2.562, 10.76], [4.216, 8.078, 10.717], [0.049, 7.833, 7.972], [9.405, 3.158, 12.258], [2.859, 7.511, 6.57], [8.451, 5.5, 11.559], [9.984, 9.557, 5.971], [7.698, 8.189, 14.288], [9.77, 0.587, 6.463], [8.854, 3.605, 21.869], [1.861, 8.856, 21.876], [7.104, 10.269, 22.354], [3.604, 1.21, 23.883], [8.558, 6.936, 19.114], [3.534, 1.03, 18.186], [1.817, 3.432, 19.616], [5.356, 2.357, 23.457], [1.827, 5.181, 18.414], [10.21, 8.192, 14.183], [3.609, 8.901, 23.834], [8.721, 4.22, 15.965], [10.098, 5.894, 16.469], [1.857, 6.134, 22.066], [7.107, 6.46, 23.879], [5.503, 4.373, 18.223], [7.106, 5.019, 22.353], [1.856, 3.606, 21.872], [4.071, 5.618, 16.591], [5.359, 3.603, 21.87], [3.605, 10.269, 22.358], [7.177, 9.541, 19.999], [8.856, 8.854, 21.873], [7.089, 5.804, 18.314], [0.107, 6.46, 23.881], [5.354, 0.882, 22.069], [7.106, 1.211, 23.879], [6.827, 3.584, 15.693], [10.443, 5.955, 18.388], [8.78, 4.373, 18.13], [8.855, 2.357, 23.454], [3.607, 3.652, 23.828], [5.63, 7.059, 18.857], [1.858, 7.605, 23.459], [1.856, 0.884, 22.068], [0.105, 1.212, 23.881], [3.608, 6.458, 23.879], [2.086, 10.115, 17.955], [10.49, 4.86, 20.21], [3.694, 4.765, 20.21], [0.106, 10.27, 22.357], [3.606, 5.019, 22.353], [8.979, 8.708, 19.88], [3.261, 7.729, 19.201], [5.572, 3.229, 19.878], [3.786, 5.915, 18.508], [7.119, 4.745, 20.268], [3.833, 2.228, 19.789], [2.025, 2.388, 18.0], [5.357, 7.606, 23.455], [1.856, 2.356, 23.457], [0.105, 8.902, 23.832], [5.178, 8.93, 19.533], [5.0, 10.027, 17.991], [7.215, 2.155, 19.656], [8.856, 0.881, 22.066], [1.832, 9.093, 19.587], [5.354, 8.854, 21.87], [4.945, 3.803, 16.155], [7.461, 6.163, 16.459], [5.357, 6.131, 22.064], [0.071, 2.337, 19.778], [7.104, 8.902, 23.829], [9.01, 5.167, 14.092], [7.106, 3.653, 23.831], [3.582, 10.1, 20.248], [0.103, 3.653, 23.828], [0.106, 5.021, 22.354], [8.857, 7.606, 23.458], [8.857, 6.133, 22.067], [0.004, 9.991, 20.242], [8.879, 3.283, 19.854], [0.515, 1.413, 13.918], [9.665, 2.647, 15.758], [0.513, 7.456, 12.618], [6.606, 0.789, 14.486], [0.323, 7.87, 18.893], [10.215, 0.832, 17.475], [8.926, 7.003, 15.284], [2.899, 0.219, 11.501], [4.489, 2.005, 16.755], [5.549, 6.589, 14.183], [5.013, 2.766, 12.179], [3.465, 9.454, 15.034], [8.896, 10.434, 13.241]]}, "structure_after_r2SCAN": {"cell_angstrom": [10.5, 10.5, 29.0], "elements": "O O O O O O Si O Si Si Si O O O O O Si Si Si O O O O O O Si Si Si O O O Si O O O O Si O O O O Si O O O O Si Si O O Si Si O O Si O O O O O Si Si Si Si O O O Si O O O Si O O Hf O O Hf Hf Hf O O O Hf O O O O Hf O O O Hf O O Hf O O O O Hf O Hf O O Hf O O O O O O Hf Hf Hf O Hf Hf O O O Hf Hf O Hf O O O Hf O Hf O O O O O O O O Hf Hf O O Hf Rb O Mg Rb O Rb Mg Rb O Rb O Rb O", "tags": "0100011001001011101011011001110111101000011011110111000011000001101010102222111211211221221221212221112212222111221111111222111212112121212222111111111111111", "positions_angstrom": [[2.609, 7.785, 8.154], [6.488, 7.387, 11.659], [5.663, 5.964, 8.371], [4.306, 8.141, 6.206], [8.296, 1.01, 6.042], [9.079, 7.905, 11.943], [8.864, 2.343, 10.892], [8.242, 5.737, 7.366], [5.286, 4.387, 8.305], [9.351, 4.702, 12.655], [10.488, 8.053, 6.32], [6.395, 3.799, 7.296], [4.114, 3.891, 14.362], [2.153, 3.563, 5.586], [5.408, 3.818, 9.796], [1.036, 9.728, 9.498], [1.813, 4.659, 11.658], [8.825, 5.439, 5.88], [1.271, 8.179, 8.988], [3.838, 4.085, 7.643], [4.946, 1.272, 10.022], [2.996, 5.761, 11.636], [0.274, 1.742, 5.876], [7.254, 2.253, 10.884], [5.175, 9.52, 12.712], [6.728, 1.001, 6.373], [0.624, 3.317, 6.12], [5.565, 8.732, 11.429], [7.924, 6.978, 9.561], [9.608, 0.888, 10.67], [6.477, 1.127, 8.001], [5.764, 0.17, 9.16], [0.432, 5.292, 12.399], [6.381, 9.646, 10.268], [2.338, 3.346, 12.402], [6.797, 8.0, 7.39], [0.541, 3.326, 9.222], [1.538, 8.068, 5.802], [9.853, 0.628, 8.07], [2.889, 5.972, 6.131], [6.051, 10.086, 5.949], [2.847, 7.374, 11.39], [1.195, 1.837, 9.457], [4.785, 4.361, 5.226], [3.308, 1.376, 13.815], [1.362, 4.357, 10.132], [3.68, 2.8, 13.283], [0.15, 0.583, 9.447], [9.567, 6.902, 5.582], [9.47, 3.251, 9.667], [8.799, 8.792, 13.538], [7.969, 6.965, 11.184], [9.976, 4.324, 5.55], [4.895, 9.647, 8.27], [7.15, 6.618, 8.183], [6.222, 2.207, 5.389], [2.28, 8.057, 12.707], [1.484, 7.395, 10.383], [7.487, 4.775, 5.117], [0.604, 3.731, 7.674], [3.409, 4.463, 6.109], [5.507, 8.925, 6.952], [6.265, 3.812, 5.675], [5.648, 2.55, 10.766], [4.157, 8.067, 10.748], [0.049, 7.833, 7.972], [9.364, 3.106, 12.258], [2.859, 7.511, 6.57], [8.355, 5.431, 11.6], [9.984, 9.557, 5.971], [7.61, 8.094, 14.347], [9.77, 0.587, 6.463], [8.772, 3.409, 21.97], [1.779, 8.66, 21.976], [7.023, 10.073, 22.455], [3.523, 1.014, 23.984], [8.477, 6.761, 19.218], [3.452, 0.866, 18.283], [1.72, 3.27, 19.713], [5.274, 2.161, 23.558], [1.737, 5.023, 18.532], [10.119, 8.106, 14.284], [3.528, 8.705, 23.935], [8.624, 4.102, 16.032], [10.016, 5.756, 16.547], [1.776, 5.938, 22.167], [7.025, 6.264, 23.979], [5.411, 4.224, 18.292], [7.024, 4.823, 22.453], [1.775, 3.41, 21.972], [3.939, 5.466, 16.685], [5.277, 3.407, 21.971], [3.524, 10.073, 22.458], [7.097, 9.359, 20.104], [8.774, 8.658, 21.973], [7.001, 5.655, 18.402], [0.026, 6.264, 23.981], [5.273, 0.686, 22.169], [7.025, 1.015, 23.979], [6.705, 3.525, 15.753], [10.352, 5.794, 18.476], [8.687, 4.212, 18.191], [8.773, 2.161, 23.554], [3.526, 3.456, 23.929], [5.544, 6.911, 18.916], [1.777, 7.409, 23.559], [1.775, 0.688, 22.168], [0.024, 1.016, 23.982], [3.526, 6.262, 23.98], [2.006, 9.953, 18.048], [10.389, 4.69, 20.299], [3.63, 4.594, 20.303], [0.024, 10.074, 22.457], [3.525, 4.823, 22.453], [8.895, 8.532, 19.985], [3.184, 7.561, 19.334], [5.476, 3.089, 19.973], [3.696, 5.762, 18.612], [7.032, 4.589, 20.353], [3.762, 2.057, 19.875], [1.942, 2.236, 18.096], [5.275, 7.41, 23.555], [1.775, 2.16, 23.557], [0.024, 8.706, 23.932], [5.087, 8.76, 19.636], [4.92, 9.86, 18.097], [7.116, 2.014, 19.737], [8.774, 0.685, 22.167], [1.748, 8.925, 19.68], [5.273, 8.658, 21.97], [4.827, 3.666, 16.248], [7.382, 6.063, 16.55], [5.275, 5.935, 22.164], [-0.032, 2.179, 19.861], [7.022, 8.706, 23.929], [8.924, 5.054, 14.14], [7.025, 3.457, 23.931], [3.492, 9.936, 20.34], [0.022, 3.457, 23.928], [0.024, 4.825, 22.454], [8.775, 7.41, 23.558], [8.775, 5.937, 22.167], [-0.076, 9.808, 20.34], [8.781, 3.13, 19.944], [0.448, 1.325, 13.977], [9.477, 2.484, 15.77], [0.462, 7.401, 12.741], [6.621, 0.834, 14.446], [0.25, 7.694, 18.977], [10.15, 0.7, 17.552], [8.837, 6.903, 15.384], [2.86, 0.191, 11.527], [4.38, 1.848, 16.815], [5.471, 6.464, 14.274], [4.941, 2.762, 12.172], [3.535, 9.467, 15.112], [8.838, 10.326, 13.265]]}, "run_times": ["melt and quench of 2 cells with the learned potential PET-MAD, 64 runs (157 atoms): 2,213 to 6,063 s each on 4 vCPUs (AMD EPYC, Intel Xeon).", "r²SCAN relaxation, 122 runs (157 atoms): 121 to 1,077 s each on 16 vCPUs (AMD EPYC, Intel Xeon).", "HSE06 single point, 4 runs (157 atoms): 434 to 821 s each on 16 vCPUs (AMD EPYC, Intel Xeon)."]}